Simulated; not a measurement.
{"what": "The least recoil energy that knocks SiH₂F off a surface, as in sputtering and in the ion step of plasma atomic layer etching", "surface": "Si(111), with one H on each top Si atom, then modified (added HF: 4 in the cell, or 3.5 per nm²)", "kick": "It's given to the group SiH₂F, led by its Si, along the outward normal. All its atoms get the same velocity, whereas a real collision usually hits one. Of a recoil of the Si alone, only 57% would be the motion of the group as a whole, so its threshold could be quite different.", "series": "Other records change the material, its ending, the modifier, its coverage, the kicked atoms or the angle.", "method": "Born–Oppenheimer molecular dynamics in plane-wave PAW DFT, with r²SCAN in VASP, a cutoff of 400 eV and no dipole correction. It has a shifted 2×2 mesh, Gaussian smearing of 0.08 eV, whose free energy it follows, and the PAW files F, H and Si.", "search": "The kicked atoms are given one common velocity, and the rest start still, at 0 K. Velocity Verlet moves them on VASP's forces, with no thermostat and a time step that keeps each move under about 0.1 Å. As bonds stretch, the electrons are solved again from spin-polarised starts, and a lower state is taken. A trial near the threshold then goes back to about where that state became the lower. The energy that it still gains is added to the outward motion of the kicked atoms and their ligands. A trial ends once the leading atom has turned back, or has come clear, with whatever it carries, by 2.5 Å more than the covalent radii's sum and at least 4 Å, or by 0.8 Å less once it's over the whole slab and pulled by under 0.2 eV/Å. One that does neither in 1.6 ps or 700 steps, or that nears the slab's next image, counts as not leaving. One that is clear counts as leaving if it has energy to spare. That is its kinetic energy along the normal, less the binding that remains and the numerical drift of the total energy, of which a hot molecule, or one with atoms that weren't kicked, is charged only its rise's share. The binding comes from the slab and the fragment calculated apart, each neutral and as it stands. Kicks are tried until one that takes it off and one that doesn't lie within 6%. That assumes that a stronger kick never does less, which can fail where the atom runs into others or can take them with it. Where that seemed likely, a weaker kick was tried too.", "limits": "This is one site and one direction, and counts only the first flight. What leaves is taken to be neutral, and the electrons stay in their lowest state that was found. Their total spin is free to change, which a real flight may be too quick for, and would then cost more. There are no vibrations, which would spread the threshold, and no spin–orbit coupling, which would lower it for a heavy open-shell atom. It isn't the ion energy at which sputtering begins, since an ion passes on only part of its energy, and that has to be turned outwards.", "check_against_measurements": "Three thresholds in r²SCAN were checked against electron-beam damage. A threshold's largest part is the energy to free an atom, which was checked by 24 elements' cohesive energies, without zero-point or spin–orbit terms. In r²SCAN those are a mean of 0.36 eV (6%) off, and the differences between elements 0.51 eV (25%), of which 94% have the right sign. The three thresholds meet the marks that were set beforehand, but those differences miss theirs, of 20%, so a comparison between elemental solids is rough. Si's own cohesive energy is 4.67 eV, 0.2% over its sublimation enthalpy at 298 K (CODATA, 1989). Its bonds to other elements weren't checked.", "slab": "F₄H₂₂Si₅₄, over 115 Å². The slab was cut from the bulk crystal, with 3 bilayers and an H-capped back. The lowest bilayer and its H are held. The modified layer is the lowest, in r²SCAN+rVV10 in our DFT code, of those that learned potentials proposed after 6,977 trial structures. A plasma leaves a layer that is less ordered, and often thicker. Its lattice is r²SCAN+rVV10's, from our DFT code. Its free atoms were relaxed in r²SCAN in VASP, to a largest force of 0.02 eV/Å.", "threshold_in_r²SCAN": {"eV": 4.61, "between_eV": [4.49, 4.737], "found": "as the middle of those two kicks, to within 2.7%", "the_Si_leaves_just_above_it_as": "SiH₂F", "ratio_to_the_frozen_removal_energy": 1.54}, "the_kicked_atoms": {"about": "In r²SCAN, before the kick. Bonds are judged by distance, up to 1.25 times the covalent radii's sum, but none is counted between a compound's cations, and only one for an H on a non-metal. Bader's charges scatter by about 0.1 e between like atoms, and divide a bond between the host's own atoms unreliably.", "kicked_mass_Da": 49.1, "depth_of_the_Si_under_the_highest_atom_Å": 0.64, "bonds_to_the_rest_Å": {"Si–Si": [2.35]}, "bonds_within_the_group_Å": {"Si–F": [1.61], "Si–H": [1.48, 1.48]}, "Bader_charges_e": {"the_kicked_Si": 2.04, "the_whole_group": -0.06, "mean_of_the_atoms_that_hold_it": {"Si": 0.58}}, "the_slab's_gap_on_these_k_points_eV": 1.59}, "frozen_removal_energy": {"about": "The energy to take the kicked atoms far away with every atom frozen, theirs and the slab's, as single points on the r²SCAN structure. The slab and the free atoms are each neutral, and each the lowest that a few starting spins led to. The other methods start from r²SCAN's electronic states, and only rVV10 has long-range dispersion. Nothing relaxes, so it's more than a desorption energy.", "eV": {"r²SCAN": 2.99, "r²SCAN+rVV10": 3.15, "PBEsol": 3.12, "RPBE": 2.69, "HSE06": 3.0}, "the_methods": "agree that it costs energy", "spread_eV": 0.46, "spread_%_of_r²SCAN's": 15.3, "moments_in_r²SCAN_μB": {"free SiH₂F": 1, "the slab that is left": 1.0}}, "trials_in_r²SCAN": [{"kick_eV": 4.49, "outcome": "the Si turned back", "after_fs": 156, "steps_calculated": 104, "highest_rise_of_the_group's_centre_Å": 2.57, "drift_of_the_total_energy_%_of_the_kick": 1.5}, {"kick_eV": 4.737, "outcome": "SiH₂F leaves", "after_fs": 153, "steps_calculated": 142, "highest_rise_of_the_group's_centre_Å": 3.12, "kinetic_energy_along_the_normal_eV": 0.18, "binding_that_remains_eV": 0.05, "spare_eV": 0.05, "gained_by_changes_of_spin_state_eV": 0.04, "drift_of_the_total_energy_%_of_the_kick": 1.6}, {"kick_eV": 4.842, "outcome": "SiH₂F leaves", "after_fs": 145, "steps_calculated": 131, "highest_rise_of_the_group's_centre_Å": 3.22, "kinetic_energy_along_the_normal_eV": 0.31, "binding_that_remains_eV": 0.04, "spare_eV": 0.2, "gained_by_changes_of_spin_state_eV": 0.04, "drift_of_the_total_energy_%_of_the_kick": 1.4}, {"kick_eV": 5.613, "outcome": "SiH₂F leaves", "after_fs": 93, "steps_calculated": 68, "highest_rise_of_the_group's_centre_Å": 3.05, "kinetic_energy_along_the_normal_eV": 1.5, "binding_that_remains_eV": 0.11, "spare_eV": 1.3, "gained_by_changes_of_spin_state_eV": 0.03, "drift_of_the_total_energy_%_of_the_kick": 1.6}], "the_slowest_flight_that_left": {"about": "In r²SCAN, after the kick of 4.737 eV. The rise, the kinetic energy and the pull are along the normal, for the centre of mass of the kicked atoms with any ligands that hung on them, less any that have broken away. Their moment is that within the PAW spheres, which hold only part of it.", "columns": ["fs", "rise_Å", "kinetic_energy_eV", "the_cell's_potential_energy_eV", "pull_back_eV_per_Å", "moment_μB"], "rows": [[13.3, 0.55, 3.96, 0.73, 1.99, 0.0], [26.8, 1.05, 2.94, 1.51, 2.04, 0.0], [41.8, 1.52, 2.04, 2.08, 1.88, 0.0], [61.3, 2.0, 1.18, 2.72, 1.66, 0.0], [91.3, 2.51, 0.45, 3.71, 0.98, 0.24], [139.3, 3.01, 0.2, 4.06, 0.12, 0.38]], "hardest_pull_eV_per_Å": 2.1, "at_a_rise_of_Å": 0.61, "as_SiH₂F_comes_clear": {"angle_from_the_normal_deg": 23, "kinetic_energy_of_its_sideways_motion_eV": 0.03, "kinetic_energy_of_its_rotation_and_vibration_eV": 0.07, "kinetic_energy_of_the_slab_eV": 0.64, "largest_move_of_an_atom_of_the_slab_Å": 1.91}}, "tests_of_the_method": {"The frozen removal energy in r²SCAN on a Γ-centred 3×3 mesh": {"eV": 2.99, "difference_eV": 0.0, "difference_%": 0.0}}, "structure": {"about": "In Å, with atoms counted from 0.", "cell": [[11.531, 0.0, 0.0], [-5.766, 9.986, 0.0], [0.0, 0.0, 25.7]], "symbols": ["Si", "Si", "Si", "Si", "Si", "Si", "Si", "Si", "Si", "Si", "Si", "Si", "Si", "Si", "Si", "Si", "Si", "Si", "H", "H", "H", "H", "H", "H", "H", "H", "H", "Si", "Si", "Si", "Si", "Si", "Si", "Si", "Si", "Si", "Si", "Si", "Si", "Si", "Si", "Si", "Si", "Si", "Si", "Si", "Si", "Si", "Si", "Si", "Si", "Si", "Si", "Si", "Si", "Si", "Si", "Si", "Si", "Si", "Si", "Si", "Si", "F", "H", "H", "H", "H", "H", "H", "H", "H", "H", "F", "H", "F", "H", "F", "H", "H"], "positions": [[1.922, 7.767, 3.496], [5.766, 1.11, 3.496], [3.844, 4.438, 3.496], [5.766, 7.767, 3.496], [9.609, 1.11, 3.496], [7.687, 4.438, 3.496], [-1.922, 7.767, 3.496], [1.922, 1.11, 3.496], [0.0, 4.438, 3.496], [0.0, 6.658, 4.28], [3.844, 0.0, 4.28], [1.922, 3.329, 4.28], [3.844, 6.658, 4.28], [7.687, 0.0, 4.28], [5.766, 3.329, 4.28], [-3.844, 6.658, 4.28], [0.0, 0.0, 4.28], [-1.922, 3.329, 4.28], [1.922, 7.767, 2.0], [5.766, 1.11, 2.0], [3.844, 4.438, 2.0], [5.766, 7.767, 2.0], [9.609, 1.11, 2.0], [7.687, 4.438, 2.0], [-1.922, 7.767, 2.0], [1.922, 1.11, 2.0], [0.0, 4.438, 2.0], [3.85, 6.663, 6.636], [7.677, -0.006, 6.633], [5.754, 3.32, 6.633], [-3.84, 6.644, 6.614], [-5.77, 9.994, 6.626], [-1.919, 3.33, 6.635], [0.009, 6.659, 6.632], [3.843, 0.002, 6.632], [1.924, 3.337, 6.634], [1.933, 5.554, 7.43], [-0.012, 8.872, 7.436], [3.829, 2.214, 7.442], [5.775, 5.543, 7.405], [3.846, 8.887, 7.417], [7.683, 2.217, 7.407], [-1.917, 5.556, 7.41], [-3.85, 8.862, 7.361], [0.009, 2.223, 7.425], [5.828, 5.491, 9.747], [3.822, 8.967, 9.762], [7.668, 2.192, 9.754], [-1.902, 5.542, 9.755], [-3.913, 11.733, 13.108], [-0.012, 2.261, 9.777], [1.95, 5.574, 9.783], [-0.003, 8.87, 9.793], [3.834, 2.238, 9.807], [3.881, 4.472, 10.543], [1.952, 7.798, 10.537], [5.748, 1.102, 10.554], [7.727, 4.389, 10.503], [7.699, 4.452, 12.822], [9.593, 1.165, 10.541], [0.014, 4.465, 10.519], [-1.681, 7.594, 10.832], [1.883, 1.363, 10.79], [6.454, 3.699, 13.462], [-1.96, 1.156, 12.032], [3.906, 4.486, 12.032], [5.986, 6.862, 10.281], [-0.03, 4.469, 12.008], [5.074, 8.383, 10.297], [-1.159, 7.278, 12.191], [-3.854, 8.824, 8.849], [-3.944, 9.871, 10.701], [1.942, 7.8, 12.029], [-3.799, 13.3, 13.462], [-2.977, 8.285, 10.998], [8.991, 3.799, 13.474], [-5.183, 11.238, 13.689], [7.639, 5.95, 13.348], [-2.768, 11.047, 13.752], [5.783, 1.108, 12.045]], "held_atoms": [0, 1, 2, 3, 4, 5, 6, 7, 8, 9, 10, 11, 12, 13, 14, 15, 16, 17, 18, 19, 20, 21, 22, 23, 24, 25, 26], "kicked_atoms": [49, 73, 76, 78], "direction_of_the_kick": [0, 0, 1], "moves_of_over_0.2_Å_by_the_end_of_the_trial_at_4.737_eV": {"Si 38": [-0.05, -0.03, 0.32], "Si 44": [0.06, -0.05, 0.33], "Si 49": [0.06, 0.28, 2.68], "Si 50": [0.01, -0.01, 0.45], "Si 53": [0.05, 0.02, 0.42], "Si 56": [0.09, -0.03, 0.2], "Si 59": [-0.07, -0.05, 0.21], "Si 62": [0.05, 0.55, 0.71], "H 64": [-0.25, -0.16, 0.19], "H 65": [-0.01, 0.32, 0.14], "H 67": [0.02, 0.33, 0.14], "H 69": [-0.25, 0.19, -0.01], "H 71": [0.14, 0.85, 1.7], "F 73": [-0.08, -1.3, 3.94], "H 74": [-0.07, 0.18, -0.24], "H 76": [0.11, 0.08, 1.62], "H 78": [0.13, 0.24, 1.59], "H 79": [0.25, -0.15, 0.18]}}, "run_times": ["r²SCAN relaxation in VASP (80 atoms): 969 s on 32 vCPUs (Intel Xeon).", "single point in VASP (r²SCAN), 7 runs (76 to 80 atoms): 90 to 366 s each on 32 vCPUs (AMD EPYC, Intel Xeon).", "single points of a free atom or molecule in VASP, in several spin states (r²SCAN), 4 runs (4 atoms): 38 to 52 s each on 16 vCPUs (AMD EPYC).", "a leg of a r²SCAN trajectory in VASP, 6 runs (80 atoms): 2,596 to 4,588 s each on 32 vCPUs (AMD EPYC).", "single points in VASP (r²SCAN, r²SCAN+rVV10, PBEsol, RPBE), 2 runs (76 to 80 atoms): 156 to 288 s each on 32 vCPUs (AMD EPYC, Intel Xeon).", "single points of a free atom or molecule in VASP, in several spin states (r²SCAN, r²SCAN+rVV10, PBEsol, RPBE) (4 atoms): 88 s on 16 vCPUs (Intel Xeon).", "r²SCAN single point in VASP, with Bader's charges by critic2 (80 atoms): 95 s on 32 vCPUs (Intel Xeon).", "single points in VASP (r²SCAN, HSE06), 2 runs (76 to 80 atoms): 782 to 1,659 s each on 32 vCPUs (AMD EPYC).", "single points of a free atom or molecule in VASP, in several spin states (r²SCAN, HSE06) (4 atoms): 73 s on 16 vCPUs (Intel Xeon)."]}